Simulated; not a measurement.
{"formula": "K4Zn2GeSi", "space_group": "Amm2", "property": "relaxed structure and formation energy", "method": {"name": "r²SCAN", "program": "dft", "known_error": "On alloys and other crystals with few anions or none in our tests, it missed measured formation enthalpies by 0.05 eV per atom and volumes by 1.5% on average. Its competing phases and elements may have used any of our builds. Put on one zero, their energies agreed within 0.13 meV per atom in nine of ten, but about one magnetic run in fifty ended in another state."}, "notes": ["A learned potential took the relaxation's first steps, and DFT finished it. No distortion of lower symmetry was looked for, except any that an order of spins or orbitals brings, so the crystal may be unstable against one.", "The hull is built from a list of measured and predicted phases of these elements, in the same method. Most of those were relaxed by a learned potential and then loosely by DFT, which in a few left the potential's cell as it was.", "A label such as K1 counts that element's sites, in the structure's order.", "Our list of phases has no other structure of this formula, so none was compared."], "caution": "Some of these results are doubtful; see the notes after them.", "values": {"formation_energy_eV_per_atom": -0.154, "energy_above_hull_meV_per_atom": 0, "cohesive_energy_eV_per_atom": 2.01, "band_gap_eV": 0.53, "gap_is_direct": false, "least_direct_gap_eV": 0.78, "density_g_per_cm3": 2.62, "volume_Å3_per_atom": 30.74, "magnetic_order": "none", "dimensions_of_bonding": 3, "is_polar": true, "nearest_neighbours_Å": {"Zn–Si": 2.35, "Zn–Ge": 2.4, "K–K": 3.5}, "neighbours": {"K1": "7 K at 3.50 to 4.25 Å, 2 Ge at 3.54 and 3.62 Å, 4 Zn (2 at 3.60 and 2 at 3.95 Å) and 2 Si at 3.63 Å", "K2": "7 K at 3.51 to 4.24 Å, 2 Si at 3.53 and 3.64 Å, 4 Zn (2 at 3.62 and 2 at 3.93 Å) and 2 Ge at 3.63 Å", "Zn": "1 Si at 2.35 Å, 1 Ge at 2.40 Å (Si–Zn–Ge 180°), 2 Zn at 3.01 and 3.06 Å and 8 K at 3.60 to 3.95 Å", "Ge": "2 Zn at 2.40 Å (79° apart) and 8 K (2 at 3.54, 2 at 3.62 and 4 at 3.63 Å)", "Si": "2 Zn at 2.35 Å (80° apart) and 8 K (2 at 3.53, 4 at 3.63 and 2 at 3.64 Å)"}, "lowest_mixture_of_other_formulas": [{"formula": "K2ZnGe", "space_group": "Cmcm", "share_of_atoms": 0.5, "formation_energy_eV_per_atom": -0.208, "structure_is_by_analogy": true}, {"formula": "K2ZnSi", "space_group": "Cmcm", "share_of_atoms": 0.5, "formation_energy_eV_per_atom": -0.099, "structure_is_from": "Alexandria"}], "energy_above_that_mixture_meV_per_atom": 0}, "structure": {"cell": {"a": 6.067, "b": 10.425, "c": 7.776}, "sites": [["K", "4d", 0, 0.1679, 0], ["K", "4e", 0.5, 0.1685, 0.2875], ["Zn", "4c", 0.2518, 0, 0.6459], ["Ge", "2a", 0, 0, 0.4079], ["Si", "2b", 0.5, 0, 0.878]], "relaxed_in": "r²SCAN", "before_relaxation": {"source": "a calculated one from the Open Quantum Materials Database", "space_group": "Amm2", "cell": {"a": 6.089, "b": 10.406, "c": 7.845}, "sites": [["K", "4d", 0, 0.1699, 0], ["K", "4e", 0.5, 0.1708, 0.283], ["Zn", "4c", 0.2518, 0, 0.645], ["Ge", "2a", 0, 0, 0.4024], ["Si", "2b", 0.5, 0, 0.8808]]}}, "notes_on_the_results": {"notes": ["With a gap as narrow as this crystal's, r²SCAN can put the wrong valley lowest, as it does in Ge.", "The formation energy is relative to bcc K, hcp Zn, diamond Ge and diamond Si.", "The relaxed crystal is itself among the listed phases, one from OQMD.", "No moments survive from a start with parallel spins.", "The band gap is indirect, from the zone-boundary point k = (0, 1, 0) to a point near k = (0, 0, 0.08). The least direct gap lies at Γ. Here k is in the reciprocal axes of the conventional cell.", "At its size, the gap in r²SCAN is typically 20 to 40% too narrow, by our tests, and can be under half the real one."]}, "run_times": {"relaxation_and_ground_state": ["The learned potential PET-MAD, first guess at the structure, which DFT may not use (8 atoms): 11 s on 4 vCPUs (Intel Xeon).", "r²SCAN single point, 3 runs (8 atoms): from 19 s (192 k-points) to 26 s (144 k-points) on 4 vCPUs (Intel Xeon), summing to 68 s.", "r²SCAN relaxation (8 atoms, 105 k-points, 4 steps): 21 s on 4 vCPUs (Intel Xeon).", "r²SCAN single point with band energies (8 atoms, 105 k-points, bands at 100 k-points): 5 s on 16 vCPUs (AMD EPYC).", "r²SCAN single point with band energies, 2 runs (8 atoms, 105 k-points): 21 s (bands at 7 k-points) and 25 s (bands at 8 k-points) on 4 vCPUs (Intel Xeon).", "Together these used 11 vCPU-minutes."]}}